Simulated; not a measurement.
{"formula": "KCdNpCl6", "space_group": "P-31c", "property": "Mössbauer parameters", "of": {"nucleus": "237Np"}, "method": {"name": "r²SCAN", "program": "dft", "known_error": "In our tests its isomer shifts missed 6 measured ones by 6 mm/s on average, of a range of 92."}, "notes": ["The parameters are for atoms at rest. They are calculated with harder PAW data than usual. Velocities are for the γ ray of 59.54 keV. They are calculated without the U, on the structure and in the magnetic order that r²SCAN+U gave. The coupling is eQVzz, for the ground level's tabulated quadrupole moment Q of +3886 mb (Stone, IAEA, INDC(NDS)-0833, 2021).", "The isomer shift is against NpAl₂, from the density at the nucleus by a straight line that is fitted to the measured shifts of 6 sites. So few sites, of which only one is in a metal, make the known error itself unsure. The one of Np(VI) was missed by 16 mm/s when it was left out of the fit. We haven't compared this nucleus's calculated couplings with measured ones.", "Spin–orbit coupling is left out, which can move the gradients at and beside Np. In our tests it moved some heavy elements' by next to nothing, and Bi's in Bi₂Se₃ by over half.", "The gradients are those of the magnetic state, whose order, uneven filling of the orbitals or slight distortion can give a site a gradient or an asymmetry that the structure's symmetry forbids.", "The remaining notes are on the crystal's structure and ground state.", "The ground state's moments on neptunium are the spins alone, without the orbital moments that spin–orbit coupling brings. The real moments on neptunium, and their order, may be quite different, or they may vanish.", "With spin–orbit coupling a gap in r²SCAN+U is usually too narrow, so it needn't be nearer the real one than the gap without.", "r²SCAN+U can choose the wrong magnetic order, or give one to a crystal that really has none."], "caution": "The crystal's structure or ground state is in some doubt; see the notes after the results.", "structure": {"cell": {"a": 7.071, "c": 13.266}, "sites": [["K", "2b", 0, 0, 0], ["Cd", "2c", "1/3", "2/3", 0.25], ["Np", "2d", "2/3", "1/3", 0.25], ["Cl", "12i", 0.0134, 0.3713, 0.1372]], "relaxed_in": "r²SCAN+U (U = 1 eV on Np)", "starting_structure": "a calculated one from the Alexandria database"}, "values": {"sites": {"Np": {"isomer_shift_mm_per_s": 29, "quadrupole_coupling_mm_per_s": null}}}, "ground_state": {"method": "r²SCAN+U", "program": "dft", "energy_above_hull_meV_per_atom": 49, "magnetic_order": "ferromagnetic", "kind_of_order_is_decided_in_this_method": false}, "notes_on_the_results": {"notes": ["At Np the calculation gives a quadrupole coupling eQVzz of +27.55 mm/s, from Vzz = +14.1 along c and η = 0, with Vzz in 10²¹ V/m².", "No quadrupole coupling is given as a value, since the f shell may be partly filled, and this calculation can't be relied on for which of its orbitals are filled.", "No hyperfine field is given, since at Np it usually comes mostly from the 5f electrons' orbital moment, which needs spin–orbit coupling.", "The remaining notes are on the crystal's structure and ground state.", "The magnetic order is undecided, since the lowest states are too close to rank with confidence. The spins lie 7.1 Å or more apart and hardly couple, so they would be paramagnetic at all but the lowest temperatures.", "The electrons with a U may settle in several states, and this is the lowest that a search found in this cell."]}, "run_times": {"this_property": ["r²SCAN single point (18 atoms, 32 k-points, spin-polarised): 65 s on 4 vCPUs (Intel Xeon).", "r²SCAN single point (18 atoms, 75 k-points, spin-polarised): 26 s on 16 vCPUs (Intel Xeon).", "r²SCAN single point with electric field gradients (18 atoms, 75 k-points, spin-polarised, 800 eV cutoff): 78 s on 16 vCPUs (Intel Xeon).", "Together these used 32 vCPU-minutes."]}}